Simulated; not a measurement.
{"formula": "KPuTiO5", "space_group": "C2/c", "property": "relaxed structure and formation energy", "method": {"name": "r²SCAN", "program": "dft", "known_error": "On compounds of Pa to Cm in our tests, with or without rVV10, it missed over 50 measured formation enthalpies by 0.07 to 0.08 eV per atom and 147 volumes by 2.2% on average."}, "notes": ["A learned potential took the relaxation's first steps, and DFT finished it. No distortion of lower symmetry was looked for, except any that an order of spins or orbitals brings, so the crystal may be unstable against one.", "The values with spin–orbit coupling rest on a further run, with no atom moved and the spins started along c. All the others leave it out. With Pa to Cm we haven't tested the coupling's effect on the formation energy against measurement, and it can differ much between functionals and between programs.", "The hull is built from a list of measured and predicted phases of these elements, in the same method. Most of those were relaxed by a learned potential and then loosely by DFT, which in a few left the potential's cell as it was.", "In our tests the cohesive energies of 22 transition metals missed by 0.4 eV per atom on average, and a compound carries its elements' errors in proportion.", "In our tests the cohesive energies of Th to Cm missed by up to 1 eV per atom.", "The density takes Pu's mass number as 244.", "A label such as O1 counts that element's sites, in the structure's order.", "Our list of phases has no other structure of this formula, so none was compared.", "A partly filled 5f shell has several states in r²SCAN, and a calculation can end in one that is up to 0.1 eV per atom above the lowest, with another gap and another ranking of the magnetic orders.", "The moments on plutonium are the spins alone, without the orbital moment, which opposes the spin and is usually as large or larger. The real moments on plutonium, and their order, may be quite different, or they may vanish.", "Plutonium has no stable isotope, so this crystal is radioactive.", "r²SCAN can choose the wrong magnetic order, or give one to a crystal that really has none."], "caution": "Some of these results are doubtful; see the notes after them.", "structure": {"cell": {"a": 7.384, "b": 9.747, "c": 7.863, "beta": 114.86}, "sites": [["K", "4e", 0, 0.334, 0.25], ["Pu", "4a", 0, 0, 0], ["Ti", "4e", 0, 0.6877, 0.25], ["O", "4e", 0, 0.0674, 0.25], ["O", "8f", 0.0914, 0.2025, 0.6131], ["O", "8f", 0.1949, 0.4263, 0.9021]], "relaxed_in": "r²SCAN", "before_relaxation": {"source": "a calculated one from the Alexandria database", "space_group": "C2/c", "cell": {"a": 7.486, "b": 9.807, "c": 7.959, "beta": 115.11}, "sites": [["K", "4e", 0, 0.3321, 0.25], ["Pu", "4a", 0, 0, 0], ["Ti", "4e", 0, 0.688, 0.25], ["O", "4e", 0, 0.0619, 0.25], ["O", "8f", 0.0867, 0.2029, 0.609], ["O", "8f", 0.1966, 0.4267, 0.8972]]}}, "values": {"formation_energy_eV_per_atom": -2.963, "energy_above_hull_meV_per_atom": 76, "cohesive_energy_eV_per_atom": 5.84, "band_gap_eV": 1.04, "gap_is_direct": false, "least_direct_gap_eV": 1.06, "density_g_per_cm3": 5.32, "volume_Å3_per_atom": 16.05, "magnetic_order": "ferromagnetic", "kind_of_order_is_decided_in_this_method": false, "net_moment_μB_per_formula_unit": 3.0, "formation_energy_with_spin_orbit_eV_per_atom": -3.009, "band_gap_with_spin_orbit_eV": 0.97, "dimensions_of_bonding": 3, "is_polar": false, "nearest_neighbours_Å": {"Ti–O": 1.81, "Pu–O": 2.07, "K–O": 2.6}, "neighbours": {"K": "7 O at 2.60 to 2.94 Å", "Pu": "6 O (2 at 2.07, 2 at 2.15 and 2 at 2.17 Å) [PuO₆ octahedron, angles 87 to 93°]", "Ti": "4 O (2 at 1.81 and 2 at 1.84 Å) [TiO₄ tetrahedron, angles 104 to 111°]", "O1": "2 Pu at 2.07 Å (143° apart) and 1 K at 2.60 Å", "O2": "1 Ti at 1.84 Å, 1 Pu at 2.15 Å and 2 K at 2.77 and 2.94 Å", "O3": "1 Ti at 1.81 Å, 1 Pu at 2.17 Å and 1 K at 2.74 Å"}, "shortest_distances_of_other_pairs_Å": {"K–Ti": 3.45, "Pu–Ti": 3.62, "K–Pu": 3.74, "Pu–Pu": 3.93}, "lowest_mixture_of_other_formulas": [{"formula": "K2Ti4O9", "space_group": "C2/m", "share_of_atoms": 0.469, "formation_energy_eV_per_atom": -3.116, "structure_is_from": "the Materials Project"}, {"formula": "K2Pu2O7", "space_group": "P-1", "share_of_atoms": 0.344, "formation_energy_eV_per_atom": -2.639, "structure_is_by_analogy": true}, {"formula": "PuO2", "space_group": "Fm-3m", "share_of_atoms": 0.188, "formation_energy_eV_per_atom": -3.581, "structure_is_from": "the Materials Project"}], "energy_above_that_mixture_meV_per_atom": 76}, "notes_on_the_results": {"notes": ["Another state ties with parallel spins, which are shown by convention.", "Through its 6 O, Pu shares corners with 2 Pu (Pu–O–Pu 143°) and 4 Ti. Through its 4 O, Ti shares corners with 4 Pu. That count leaves out K.", "The formation energy is relative to bcc K, distorted δ-Pu (not its usual form, antiferromagnetic in r²SCAN, unlike the real metal), ω-Ti (lower in r²SCAN than its usual form) and O₂ molecules.", "The magnetic order is undecided, since the lowest states are too close to rank with confidence.", "The gap depends on the order: in r²SCAN and on the same k-points, another state, with opposed spins and no net moment, has a gap that is 0.08 eV wider.", "The band gap is indirect, from the zone-boundary point k = (0, 1, 0) to Γ. Both edges of the gap belong to the majority spin. The least direct gap within one spin lies at the zone-boundary point k = (0, 1, 0). r²SCAN puts the filled 5f levels of plutonium too high and the empty ones too low, so the real gap may be much wider than r²SCAN's, as it was by 1.5 to 2 eV in our tests of three dioxides. Here k is in the reciprocal axes of the conventional cell."]}, "run_times": {"relaxation_and_ground_state": ["The learned potential PET-OMat, first guess at the structure, which DFT may not use (16 atoms): 7 s on 4 vCPUs (AMD EPYC).", "r²SCAN single point, 12 runs: from 31 s (16 atoms, 24 k-points, light settings) to 7.9 min (32 atoms, 12 k-points, spin-polarised, light settings) on 4 vCPUs (Intel Xeon), summing to 29 min.", "r²SCAN single point, 14 runs (spin-polarised): from 43 s (16 atoms, 36 k-points) to 7.4 min (32 atoms, 90 k-points) on 16 vCPUs, summing to 34 min.", "r²SCAN relaxation (16 atoms, 36 k-points, spin-polarised, 7 steps): 2.2 min on 16 vCPUs (Intel Xeon).", "r²SCAN single point with band energies, 3 runs (16 atoms, 180 k-points, spin-polarised): from 67 s (bands at 29 k-points) to 2.3 min (bands at 107 k-points) on 16 vCPUs (Intel Xeon), summing to 4.9 min.", "r²SCAN single point with band energies (16 atoms, 24 k-points, bands at 16 k-points, spin-polarised): 1.9 min on 4 vCPUs (Intel Xeon).", "r²SCAN+SOC single point with band energies (16 atoms, 24 k-points, bands at 16 k-points): 2.5 min on 16 vCPUs (Intel Xeon).", "Together these used 14 vCPU-hours."]}}